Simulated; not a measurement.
{"formula": "Zn2SeS", "space_group": "P3m1", "property": "effective masses", "method": {"name": "r²SCAN without spin–orbit coupling or phonons, as the bare bands' conductivity masses, averaged over each edge's carriers at 300 K", "program": "The DFT code and BoltzTraP2 26.3.1", "known_error": "In our tests against HSE06 with spin–orbit coupling, r²SCAN's mean masses were 8% off for the electrons of 12 semiconductors and 13% off for the holes of nine, which were mostly too light."}, "notes": ["A carrier's mass is the harmonic mean over directions.", "The distance to the next band is the least at one k-point, among the states within 0.1 eV of the edge.", "Spin–orbit coupling splits a degenerate valence top, and can make the holes' density-of-states mass lighter.", "The remaining notes are on the crystal's structure and ground state.", "The gap in r²SCAN is typically 20 to 30% too narrow, by our tests."], "caution": "The crystal's structure or ground state is in some doubt; see the notes after the results.", "values": {"electron_mass_mₑ": 0.18, "electron_masses_by_direction_mₑ": {"in the ab plane": 0.19, "along c": 0.17}, "electron_density_of_states_mass_mₑ": 0.17, "effective_density_of_conduction_states_at_300_K_per_cm3": 1.8e+18, "conduction_bottom_at": "Γ", "distance_to_the_next_conduction_band_eV": 0.99, "hole_mass_mₑ": 0.9, "hole_masses_by_direction_mₑ": {"in the ab plane": 0.7, "along c": 2.0}, "hole_density_of_states_mass_mₑ": 1.6, "effective_density_of_valence_states_at_300_K_per_cm3": 4.9e+19, "valence_top_at": "Γ", "distance_to_the_next_valence_band_eV": 0.0}, "structure": {"cell": {"a": 3.903, "c": 6.411}, "sites": [["Zn", "1a", 0, 0, 0], ["Zn", "1b", "1/3", "2/3", 0.4775], ["Se", "1a", 0, 0, 0.6166], ["S", "1b", "1/3", "2/3", 0.1136]], "relaxed_in": "r²SCAN", "starting_structure": "a calculated one from the Open Quantum Materials Database"}, "ground_state": {"method": "r²SCAN", "program": "dft", "energy_above_hull_meV_per_atom": 16, "magnetic_order": "none"}, "notes_on_the_results": {"notes": ["Two bands meet at the valence top.", "The remaining notes are on the crystal's structure and ground state.", "Another structure of this formula, one from the Materials Project in space group P-4m2, lies 6 meV per atom below the crystal."]}, "run_times": {"this_property": ["r²SCAN single point with band energies, 6 runs (4 atoms, 144 k-points): from 4 s (bands at 46 k-points) to 7 s (bands at 320 k-points) on 4 vCPUs (AMD EPYC), summing to 33 s.", "BoltzTraP2, band interpolation and Boltzmann transport (4 atoms, 4 bands, 284 irreducible k-points): 41 s on 4 vCPUs (Intel Xeon).", "Together these used 4.9 vCPU-minutes."]}}